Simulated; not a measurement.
{"formula": "Rb2MnGeCl6", "space_group": "Fm-3m", "property": "magnetic ground state among collinear orders", "method": {"name": "r²SCAN+U+rVV10 (U = 1.7 eV on Mn)", "program": "dft", "known_error": "On oxides and halides with a U in our tests, it told rightly whether a magnet has a net moment or is an antiferromagnet in 158 of 184, missed measured ordered moments by 0.3 μB on average, and gave an order to 10 of 11 that really have none. Its competing phases and elements may have used any of our builds. Put on one zero, their energies agreed within 0.13 meV per atom in nine of ten, but about one magnetic run in fifty ended in another state."}, "notes": ["The moments are spins alone, and a site's is that within a sphere whose radius is about 0.4 of its atom's shortest bond.", "In our tests on five chlorides and bromides, the gap in r²SCAN with a U was up to 1.5 eV too narrow."], "caution": "Some of these results are doubtful; see the notes after them.", "structure": {"cell": {"a": 10.239}, "sites": [["Rb", "8c", 0.25, 0.25, 0.25], ["Mn", "4a", 0, 0, 0], ["Ge", "4b", 0.5, 0.5, 0.5], ["Cl", "24e", 0.2448, 0, 0]], "relaxed_in": "r²SCAN+U+rVV10 (U = 1.7 eV on Mn)", "starting_structure": "a calculated one from the Open Quantum Materials Database"}, "values": {"magnetic_order": "antiferromagnetic", "kind_of_order_is_decided_in_this_method": true, "net_moment_μB_per_formula_unit": 0.0, "site_moments_μB": {"Mn": [4.44, -4.44]}, "list_of_orders": [{"order": "the ground state's order (spins opposed in half of the Mn–Mn pairs at 7.24 Å)", "energy_meV_per_magnetic_atom": -18.6}, {"order": "spins opposed in 2/3 of the Mn–Mn pairs at 7.24 Å", "energy_meV_per_magnetic_atom": -1.6}, {"order": "parallel spins", "energy_meV_per_magnetic_atom": 0}]}, "ground_state": {"method": "r²SCAN+U+rVV10", "program": "dft", "energy_above_hull_meV_per_atom": 33}, "notes_on_the_results": {"notes": ["By their coarse meshes of k-points, the list's energies can be several meV off.", "Spins are opposed in half of the Mn–Mn pairs at 7.24 Å and in all at 10.24 Å. The spins form alternating (111) layers, 5.9 Å apart. With its spins parallel, the net moment is 5.00 μB per formula unit, which counts the spin outside the spheres too.", "This is the lowest state found from three collinear starts. The list's distances and energies, per Mn, are from rougher runs with fewer k-points, on the structure relaxed from parallel spins. With the full k-points, and relaxed only where that promised a gain, this state lies 8.0 meV per Mn below parallel spins. Relaxing this order promised next to no gain, so its structure is the one to which the parallel start relaxed."]}}